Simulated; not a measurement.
{"formula": "CsNpOsO6", "space_group": "Imma", "property": "orbital make-up of the electronic states", "method": {"name": "r²SCAN, with Löwdin's projections of the states", "program": "our DFT code", "known_error": "In our tests on 61 crystals, our DFT code and VASP agreed within 0.05 eV on a centre and 1 point on a share nine times in ten, but another choice of orbitals often changes a share by 10 to 60% of itself, and typically moves a centre by 0.1 eV, or by 0.3 for an early metal's d and 0.7 for a metal's p."}, "notes": ["Our DFT code projects the states on free atoms' orbitals, made orthogonal by Löwdin's method, and our own script averages over energy, so counts and shares are approximate.", "A shell's centre is the mean energy of the middle 80% of its filled states, over all its element's atoms, and its marks are the means around their 10% and 90% points. Its count includes its share of the bonds, so a formally empty shell has one too.", "What a shell has below the lowest energy that is counted, as in the 2s bands of N, O and F, is left out, so its count can be short.", "Energies are from the valence-band top, and states are counted down to −12 eV, or −17 for Cs 5p. A shell may have gaps between its marks, so its centre is a mean and needn't be a level. Weight in a distant band can pull a mark far out, and the centre too.", "In reality the 5f states of Np are much changed by spin–orbit coupling and by correlation, which are left out, so their figures are only a rough guide.", "The shares of the highest filled and the lowest empty state are means over any states that are degenerate with them. Those within 0.3 eV can differ, since a flatter band nearby can outweigh that state.", "The rest of the states lies in shells that aren't named, such as most elements' outer s, or in no orbital, as between the atoms. Most metals' empty p shells aren't projected on, so their neighbours' counts and shares take in part of that weight.", "The empty d shell of Cs isn't projected on, so the other atoms' shares take in part of that weight.", "The d shell of Np is wide enough to take in part of the neighbours' states, so its weight in the filled states can be too high.", "These states are calculated without spin–orbit coupling, which would split Cs 5p and Os 5d, and could mix or swap the make-up of the band edges.", "The remaining notes are on the crystal's structure and ground state.", "A partly filled 5f shell has several states in r²SCAN, and a calculation can end in one that is up to 0.1 eV per atom above the lowest, with another gap and another ranking of the magnetic orders.", "The ground state's moments on neptunium are the spins alone, without the orbital moments that spin–orbit coupling brings. The real moments on neptunium, and their order, may be quite different, or they may vanish.", "r²SCAN puts the filled 5f levels of neptunium too high and the empty ones too low, so the real gap may be much wider than r²SCAN's, as it was by 1.5 to 2 eV in our tests of three dioxides.", "The ground state's two gaps alone don't show whether spin–orbit coupling has inverted the bands.", "With spin–orbit coupling a gap in r²SCAN is usually too narrow, unless the bands are inverted, so it needn't be nearer the real one than the gap without.", "The magnetic orders were compared without spin–orbit coupling, which is strong on Os, and can change which is lowest.", "r²SCAN can choose the wrong magnetic order, or give one to a crystal that really has none."], "caution": "The crystal's structure or ground state is in some doubt; see the notes after the results.", "structure": {"cell": {"a": 7.284, "b": 7.768, "c": 10.551}, "sites": [["Cs", "4e", 0, 0.25, 0.6105], ["Np", "4a", 0, 0, 0], ["Os", "4c", 0.25, 0.25, 0.25], ["O", "4e", 0, 0.25, 0.2945], ["O", "4e", 0, 0.25, 0.9238], ["O", "16j", 0.2037, 0.0722, 0.1238]], "relaxed_in": "r²SCAN", "starting_structure": "a calculated one from the Alexandria database"}, "values": {"filled_shells": {"Cs 5p": {"electrons_per_atom": 5.9, "centre_eV": -7.88, "lower_mark_eV": -8.0, "upper_mark_eV": -7.2}, "Np 6d": {"electrons_per_atom": 1.6, "centre_eV": -4.68, "lower_mark_eV": -7.1, "upper_mark_eV": -2.8}, "Np 5f": {"electrons_per_atom": 3.6, "centre_eV": -2.43, "lower_mark_eV": -4.7, "upper_mark_eV": -0.8}, "Os 5d": {"electrons_per_atom": 5.2, "centre_eV": -4.66, "lower_mark_eV": -7.4, "upper_mark_eV": -0.4}, "O 2p": {"electrons_per_atom": 4.7, "centre_eV": -3.84, "lower_mark_eV": -6.6, "upper_mark_eV": -1.8}}, "shares_within_0.3_eV_of_the_valence_band_top_percent": {"Os 5d": 46, "O 2p": 42, "Np 5f": 8, "Np 6d": 1, "the rest": 3}, "shares_within_0.3_eV_of_the_conduction_band_bottom_percent": {"Np 5f": 44, "Os 5d": 39, "O 2p": 12, "Np 6d": 3, "the rest": 2}, "shares_of_the_highest_filled_state_percent": {"Os 5d": 49, "O 2p": 45, "Np 6d": 2, "the rest": 3}, "shares_of_the_lowest_empty_state_percent": {"Np 5f": 55, "Os 5d": 35, "O 2p": 8, "the rest": 3}}, "ground_state": {"method": "r²SCAN", "program": "our DFT code", "energy_above_hull_meV_per_atom": 0, "magnetic_order": "antiferromagnetic"}, "notes_on_the_results": {"notes": ["The highest energy at which Cs 5p holds most of the states is −7.61 eV, with no empty range between that and the next filled states.", "The remaining notes are on the crystal's structure and ground state.", "In its magnetic order, a distortion shifts atoms by up to 0.01 Å, which is averaged out in the structure that is given."]}, "run_times": {"this_property": ["Our DFT code, r²SCAN single point with density of states (18 atoms, 150 k-points, 891-point k-mesh for the density of states, spin-polarised): 4.9 min on 16 vCPUs (Intel Xeon)."]}}